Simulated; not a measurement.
{"formula": "Hg2MoO4", "space_group": "P2_1/c", "property": "refractive index and optical absorption", "method": {"name": "r²SCAN+rVV10 by independent particles, moved to HSE06's gap, without excitons, local fields, phonons or spin–orbit coupling", "program": "dft", "known_error": "In our tests on 54 crystals with direct gaps over 1.2 eV, it missed the refractive index measured below the gap by 3% on average, while Abbe numbers were about a quarter too high, and absorption near the edge was often only half the measured."}, "notes": ["Local fields would lower the index and the absorption most for light polarised perpendicular to its layers. In our tests on four layered semiconductors, that index less the one within the layers was 0.2 to 0.6 too high, so a large birefringence may be half the real one, and a small one many times too small or of the wrong sign. If p, d or f levels of Hg form a band edge, spin–orbit coupling mixes them, which can shrink the spread between polarisations.", "The onsets share the error of HSE06's gap. In our tests on 25 oxides of early transition metals to which it gave 2 to 4 eV, HSE06 missed the measured gap, mostly an edge of absorption, by 0.4 eV on average, and was usually too wide.", "Coordinates of k are in the reciprocal axes of the conventional cell.", "The remaining notes are on the crystal's structure and ground state.", "The gap in r²SCAN+rVV10 is typically 20 to 30% too narrow, by our tests."], "structure": {"cell": {"a": 5.149, "b": 8.934, "c": 10.768, "beta": 101.25}, "sites": [["Hg", "4e", 0.0595, 0.2091, 0.4193], ["Hg", "4e", 0.157, 0.6201, 0.4404], ["Mo", "4e", 0.4712, 0.5472, 0.7825], ["O", "4e", 0.1971, 0.0804, 0.2753], ["O", "4e", 0.2841, 0.0105, 0.5848], ["O", "4e", 0.3547, 0.7299, 0.7938], ["O", "4e", 0.3963, 0.0435, 0.8597]], "relaxed_in": "r²SCAN+rVV10", "starting_structure": "a calculated one from the Materials Project"}, "values": {"refractive_index_at_long_wavelengths": 2.31, "electronic_permittivity": 5.35, "refractive_index_at_589_nm": 2.47, "refractive_index_at_589_nm_by_polarisation": {"at 50° from a": 2.28, "along b": 2.54, "at 39° from c": 2.56}, "birefringence_at_long_wavelengths": 0.206, "birefringence_at_589_nm": 0.28, "abbe_number": null, "onset_of_direct_absorption_at_1_per_μm_eV": 2.75, "onset_above_band_gap_eV": 0.02, "onset_of_direct_absorption_at_10_per_μm_eV": 3.26, "direct_absorption_at_589_nm_per_μm": 0, "efficiency_of_an_ideal_solar_cell_0.5_μm_thick_by_direct_absorption_percent": 7.7}, "ground_state": {"method": "r²SCAN+rVV10", "program": "dft", "energy_above_hull_meV_per_atom": 20, "magnetic_order": "none"}, "notes_on_the_results": {"notes": ["Every transition is moved up by 0.61 eV, which makes the least direct gap 2.73 eV, as in HSE06. That is also its band gap.", "The transition across r²SCAN+rVV10's least direct gap, at the zone-boundary point k = (0.5, 0, 0), is allowed: its Kane energy 2|p|²/m is 1.10 eV, as a mean over polarisations.", "Some polarisation reaches 1 per μm at 2.73 eV, and at 3.24 eV all of them do, a spread of 0.50 eV. The first polarisation lies at 17° from a and the last at 36° from c, 83° apart.", "Up to 10 eV, the mean ε₂, smoothed by 0.1 eV, has peaks of 3.6 at 3.6 eV, 6.5 at 5.7 eV and 6.2 at 7.7 eV.", "The mean index rises by 0.1605 from 656 to 486 nm, for an Abbe number of 9.1, which doesn't count, since the crystal absorbs at or near those wavelengths.", "Sunlight (AM1.5G) offers 3.7 mA/cm² above the band gap of 2.73 eV, of which a film 500 nm thick on a mirror, with no reflection at its front, absorbs 3.5. With only the radiative loss of a perfect absorber with that gap, a film's efficiency would be 7.7%.", "The remaining notes are on the crystal's structure and ground state.", "The crystal lies 20 meV per atom above another structure of this formula, one from the Materials Project in space group C2/c."]}, "run_times": {"this_property": ["HSE06 single point with band energies, 2 runs (28 atoms, 24 k-points): 37 s (bands at 1 k-point) and 50 s (bands at 4 k-points) on 32 vCPUs.", "r²SCAN+rVV10 single point with independent-particle optics (28 atoms, 40 k-points, 20-point k-mesh for the optics, 273 bands, k·p interpolation between the k-points): 45 s on 16 vCPUs (AMD EPYC).", "r²SCAN+rVV10 single point with independent-particle optics (28 atoms, 40 k-points, 1 k-point for the optics, 63 empty bands): 53 s on 16 vCPUs (Intel Xeon).", "Together these used 73 vCPU-minutes."]}}